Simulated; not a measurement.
{"formula": "V4Zn", "space_group": "I4/mmm", "property": "Bader charges", "method": {"name": "r²SCAN, with Bader's analysis of the density", "program": "our DFT code", "known_error": "In our tests on over 100 crystals, our DFT code's and VASP's mean charges of an element differed by 0.01 e in the median, and by about 0.3 e at most, in perchlorates, where our DFT code's match a calculation with all the electrons."}, "notes": ["Sites are numbered by element in the order of the structure's list, and are given only where an element's atoms differ by 0.05 e or more.", "A Bader charge is not an oxidation state: in a salt it's usually smaller, and in an alloy it also counts how the atoms share the space.", "Our own script averages the atoms' charges, and gives any maximum of the density on a bond between two like atoms of a non-metal or metalloid to those atoms.", "Electrons between the atoms, as in an electride, count as an atom's unless the density has a maximum there.", "The remaining notes are on the crystal's structure and ground state.", "r²SCAN can give a metal moments that are too large, or that the real one lacks, and can choose the wrong order."], "caution": "The crystal's structure or ground state is in some doubt; see the notes after the results.", "structure": {"cell": {"a": 3.036, "c": 14.903}, "sites": [["V", "4e", 0, 0, 0.2014], ["V", "4e", 0, 0, 0.3951], ["Zn", "2a", 0, 0, 0]], "relaxed_in": "r²SCAN", "starting_structure": "a calculated one from the Alexandria database"}, "values": {"mean_charges_e": {"V": 0.2, "Zn": -0.79}, "charges_of_unlike_sites_e": {"V1": 0.1, "V2": 0.29}, "mean_basin_volumes_Å3": {"V": 13.1, "Zn": 16.2}}, "ground_state": {"method": "r²SCAN", "program": "our DFT code", "energy_above_hull_meV_per_atom": 17, "magnetic_order": "antiferromagnetic"}, "notes_on_the_results": {"notes": ["The remaining notes are on the crystal's structure and ground state.", "In its magnetic order, a distortion strains the crystal by up to 0.6%, which is averaged out in the structure that is given."]}, "run_times": {"this_property": ["Our DFT code, r²SCAN single point with Bader charges (10 atoms, 672 k-points, spin-polarised): 39 s on 16 vCPUs (AMD EPYC)."]}}